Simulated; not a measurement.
{"property": "adsorption energy", "adsorbate": "TiCl4", "adsorbate_name": "titanium tetrachloride", "adsorbate_formula": "Cl4Ti", "surface": "graphite(0001)", "series": ["Adsorption of the compounds MCl4 on graphite(0001), changing the central atom M", "Adsorption of TiCl4 on layered materials, changing the material"], "definition": "The energy of the slab with one adsorbate, less those of the relaxed clean slab and the free adsorbate, so that a negative one means binding. It has no zero-point, thermal or spin–orbit term.", "method": "Plane-wave PAW DFT, with a dipole correction and Gaussian smearing of 0.2 eV, extrapolated to none. r²SCAN+rVV10 relaxed the slabs at a cutoff of 570 eV with a shifted 3×3 mesh. rev-vdW-DF2 and RPBE-D3 are self-consistent single points on those structures, at 510 eV. D3 is the dftd3 library's, with zero damping for RPBE. The free adsorbate is in a box, at Γ with 0.01 eV of smearing. The DFT code's cutoffs are the middle of a smooth edge, and its single points have its search for lower electronic states. The slab's runs have no spin, and that with the adsorbate was tested for a magnetic state.", "slab": "The slab was cut from the bulk crystal, with 3 sheets. The lowest 2 are held. Its cell has 150 C, and one adsorbate on one side, which is 0.77 per nm².", "search": "The learned potential PET-MAD with D3 and another learned potential proposed poses from 208 starts and 48 further moves. DFT took a few steps in 6 trials, and went on to relax 3. The search was for the whole molecule, and didn't look for its reactions, whose products may lie much lower. Starts were put in contact, so a barrier may lie between the gas and a structure here.", "known_errors": "Against 9 measured energies of hydrocarbons, N₂ and CO on graphite or graphene, r²SCAN+rVV10 passed our check. It missed them by 0.01 eV on average (3% of their mean), and changes between like cases by 0.02 eV (7%). The other methods' errors in the energies were 6% in rev-vdW-DF2 and 6% in RPBE-D3. None of those adsorbates had Cl or Ti, so this case counts as unchecked. In 76 adsorptions of molecules on silicon and, less often, its oxide and nitride, mostly weak ones, the mean differences from our values corrected to CCSD(T) were 8% (0.05 eV) for r²SCAN+rVV10, 10% for rev-vdW-DF2, 12% for ωB97M-V, 15% for RPBE-D3 and 17% for HSE06-D3. In 70 random cases, two searches that were at least as thorough as this one differed by over 0.05 eV in five (by up to 1.2 eV, or about 50%), and in a sixth only one of them found a minimum with the molecule whole. So a lower structure is missed in a few per cent or more. In 25 cases, 1.3 to 2 times the area moved the energy by 0.02 eV on average (1%), and 0.19 at most. In 27 cases on nine crystalline faces, a slab half as thick again moved it by 0.01 eV on average (1%) and 0.08 at most, but on rutile TiO₂(110) the thickness moved it by up to 0.3 eV (12%).", "adsorption_energy_eV": {"r²SCAN+rVV10": -0.46, "rev-vdW-DF2": -0.43, "RPBE-D3": -0.46}, "agreement": "The 3 functionals agree on the sign. They span 0.03 eV, or 7% of r²SCAN+rVV10's value.", "in_r²SCAN+rVV10": {"geometry": {"about": "A bond here is a distance within 0.4 Å of the sum of two covalent radii, or 0.3 Å with H.", "binding": "No atom of it is within bonding distance of the surface, and it has no ordinary hydrogen bond.", "pair_that_comes_nearest_to_a_bond_ang": {"adsorbate Cl to surface C": 3.42}, "height_of_its_lowest_Cl_over_the_outermost_C_ang": 3.33, "its_most_changed_bonds_free_and_adsorbed_ang": {"Ti–Cl": [[2.172, 2.181], [2.172, 2.18], [2.172, 2.18], [2.172, 2.175]]}, "largest_move_in_the_slab_but_for_H_ang": {"C": 0.04}, "shortest_distance_to_its_periodic_images_ang": 8.7}, "parts_of_the_energy_eV": {"straining_the_slab": 0.0, "straining_the_adsorbate": 0.0, "joining_the_two_in_those_shapes": -0.46}, "rVV10's_term_within_the_whole_eV": -0.34, "bader_charges_e": {"net_on_the_adsorbate's_atoms": -0.07}, "dipole_of_the_free_adsorbate_debye": 0.0, "work_function_clean_and_covered_eV": [4.29, 4.77], "vibrations": {"about": "Harmonic and unscaled. The slab is fixed. Modes against the surface are rough, and those under 100 cm⁻¹ aren't listed.", "free_per_cm": [505, 502, 502, 384, 133, 133, 133, 113, 113], "adsorbed_per_cm": [498, 491, 491, 365, 134, 134, 132, 113, 113], "change_of_zero_point_energy_on_adsorption_eV": 0.01}, "structure": {"about": "In Å, from the slab's nearest atom, with z along the outward normal.", "cell_ang": [[12.274, 0.0, 0.0], [-6.137, 10.629, 0.0], [0.0, 0.0, 28.0]], "adsorbate": ["Ti 0.03 2.79 4.06", "Cl 0.05 0.73 3.35", "Cl 0.03 2.79 6.23", "Cl -1.76 3.81 3.35", "Cl 1.81 3.84 3.35"], "nearest_atoms_of_the_slab": ["C 0.00 0.00 0.00", "C 2.46 4.25 0.00", "C -2.45 4.25 0.00", "C 1.23 0.71 0.00", "C -2.45 2.83 0.00", "C 2.46 2.83 0.00", "C 1.23 4.96 0.00", "C -1.23 4.96 0.00", "C -1.23 0.71 0.00", "C -1.23 2.12 0.00", "C 1.23 2.12 0.00", "C 0.00 4.25 0.00"]}}, "orbital_levels_from_the_vacuum_eV": {"about": "An empty level within 1.2 eV of the vacuum is left out.", "r²SCAN+rVV10": {"free_adsorbate": {"highest_filled": -8.6, "lowest_empty": -4.53}}}, "runs_below": "They are those on the slab with its adsorbate, and any that ran out of memory. The references' had like inputs, and are left out with their warnings. The first steps were stopped after six on purpose, which the DFT code can call a failure.", "run_times": ["relaxations with a learned potential, and not DFT (155 atoms): 12 s on one shared H100.", "search for poses with the learned potential PET-MAD-S 1.6.0 and D3 (155 atoms): 2,568 s on 16 vCPUs (AMD EPYC).", "r²SCAN+rVV10 first steps from several poses in the DFT code, 2 runs (155 atoms): 781 to 1,741 s each on 8 vCPUs (AMD EPYC).", "r²SCAN+rVV10 relaxation, 3 runs (155 atoms): 151 to 967 s each on 8 vCPUs (AMD EPYC).", "r²SCAN+rVV10 forces at displaced structures, for vibrations, in the DFT code (155 atoms): 2,786 s on 8 vCPUs (AMD EPYC).", "r²SCAN+rVV10 single point (155 atoms): 613 s on 16 vCPUs (Intel Xeon).", "r²SCAN+rVV10 single point (155 atoms): 345 s on 8 vCPUs (AMD EPYC).", "rev-vdW-DF2 and RPBE single points (155 atoms): 207 s on 8 vCPUs (AMD EPYC)."]}